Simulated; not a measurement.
{"formula": "Al4Sb3As", "space_group": "P-43m", "property": "surface energy and band edges", "of": {"face": "(2 1 0)", "termination": "half a plane of SbAs, with Al at 0.65 Å beneath it as cut"}, "method": {"name": "r²SCAN+rVV10 on a slab, with HSE06 for the band edges that are marked so", "program": "dft", "known_error": "In our tests on ten faces, ionisation energies were on average 0.4 eV off in HSE06 and 0.8 in r²SCAN, and up to 1.1 and 1.7 too low (MgO), and seven faces' affinities 0.3 and 0.4 eV off on average, and up to 0.9 and 1.2; the surface energy is untested."}, "notes": ["The band edges are the crystal's own, and leave out the face's states in the gap.", "The cut leaves half of one plane on each side, and a face that ends in a whole plane can have very different values.", "The cut breaks 7.4 Al–Sb (2.65 Å) and 2.5 Al–As (2.51 Å) bonds per nm², for the two new faces together.", "The slab is bare and stoichiometric. A learned potential (PET-OMat) chose its cut and starting positions, from which r²SCAN+rVV10 relaxed it, with its middle held. A reconstruction may have been missed.", "The remaining notes are on the crystal's structure and ground state.", "Without spin–orbit coupling, a narrow gap in r²SCAN+rVV10 of a compound of Sb, Te, Hg or Tl can be too wide as well as too narrow.", "With spin–orbit coupling a gap in r²SCAN+rVV10 is usually too narrow, so it needn't be nearer the real one than the gap without."], "caution": "Some of these results are doubtful; see the notes after them.", "structure": {"cell": {"a": 6.035}, "sites": [["Al", "4e", 0.2402, 0.2402, 0.2402], ["Sb", "3c", 0, 0.5, 0.5], ["As", "1a", 0, 0, 0]], "relaxed_in": "r²SCAN+rVV10", "starting_structure": "an ordered model of a disordered alloy, made by putting other elements into a structure from the Materials Project or the Crystallography Open Database and relaxing it with the learned potential PET-OMat", "slab": {"atoms": 96, "thickness_A": 16.2, "surface_cell": {"a": 12.07, "b": 13.5, "gamma": 90.0}}}, "values": {"surface_energy_J_per_m2": 1.07, "ionisation_energy_eV": 5.35, "electron_affinity_eV": 4.21, "ionisation_energy_hse06_eV": 5.49, "electron_affinity_hse06_eV": 4.07, "gap_at_face_eV": 0.8, "filled_surface_states_above_valence_top_eV": 0.34, "tensile_surface_stress_averaged_over_directions_N_per_m": 0.7, "outer_atoms_move_out_from_slab_middle_A": {"Sb": 0.07, "As": -0.12}}, "ground_state": {"method": "r²SCAN+rVV10", "program": "dft", "energy_above_hull_meV_per_atom": 25, "magnetic_order": "none"}, "notes_on_the_results": {"notes": ["Relaxing forms new Al–Al bonds of 2.77 Å.", "It moves Al atoms by up to 2.4 Å, so the values are of a face that has rearranged, and may no longer end as it was cut.", "The values leave out spin–orbit coupling, which takes the crystal's gap from 1.14 to 0.96 eV, and can move both band edges.", "Another cut of this face gives 1.01 J/m², as the mean of its two sides.", "Another cut of this face gives 1.05 J/m², as the mean of its two sides."]}, "run_times": {"this_property": ["The learned potential PET-OMat, first guess at the structure, which DFT may not use (8 atoms): 7 s on 4 vCPUs (Intel Xeon).", "The learned potential PET-OMat, screening and relaxations of candidate slabs, 4 runs (at most 128 atoms): from 58 s (1 face) to 4.9 min (9 faces) on 16 vCPUs (AMD EPYC), summing to 9.0 min.", "r²SCAN+rVV10 single point, 27 runs: from 18 s (32 atoms, 6 k-points, cell with vacuum) to 5.1 min (96 atoms, 27 k-points, cell with vacuum) on 16 vCPUs (AMD EPYC), summing to 37 min.", "r²SCAN+rVV10 single point, 10 runs: from 9 s (8 atoms, 72 k-points) to 39 s (8 atoms, 1,125 k-points) on 4 vCPUs (AMD EPYC), summing to 3.4 min.", "r²SCAN+rVV10 relaxation in a fixed cell, 11 runs (cell with vacuum): from 16 s (24 atoms, 6 k-points, 4 steps) to 4.3 min (96 atoms, 12 k-points, 7 steps) on 16 vCPUs (AMD EPYC), summing to 17 min.", "r²SCAN+rVV10 single point with band energies, 4 runs (cell with vacuum): from 51 s (40 atoms, 20 k-points, bands at 16 k-points) to 3.9 min (96 atoms, 9 k-points, bands at 12 k-points) on 16 vCPUs (AMD EPYC), summing to 7.8 min.", "r²SCAN+rVV10 single point with band energies, 2 runs (8 atoms, bands at 1 k-point): 7 s (5×5×5 k-mesh) and 7 s (32 k-points) on 4 vCPUs (AMD EPYC).", "HSE06 single point with band energies (8 atoms, 5×5×5 k-mesh, bands at 1 k-point): 19 s on 16 vCPUs (AMD EPYC).", "HSE06 single point, 3 runs (6 k-points, cell with vacuum): from 4.0 min (24 atoms) to 30 min (48 atoms) on 16 vCPUs (AMD EPYC), summing to 40 min.", "HSE06 single point, 2 runs (64 atoms, 4 k-points, cell with vacuum): 29 min to 3.1 h each on 32 vCPUs (AMD EPYC).", "Together these used 145 vCPU-hours.", "These runs were for 7 cuts of its faces together."]}}